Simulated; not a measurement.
{"formula": "Sr5PoSe4", "space_group": "I4/m", "property": "spin–orbit splittings at the band edges", "method": {"name": "r²SCAN with spin–orbit coupling", "program": "dft", "known_error": "In our tests on 11 semiconductors with no atom heavier than tellurium, r²SCAN's split-off energies were typically 5% under the measured ones (in Carrier and Wei, arXiv:cond-mat/0403409), while its gaps are usually too narrow, and its spin splittings have had only one test against measurement (Sakano et al., arXiv:1205.3005)."}, "notes": ["The bands, and so the gap, were made self-consistent with spin–orbit coupling, with no atom moved.", "The crystal has an inversion, which with time reversal keeps every level twofold, so no band's spins are split.", "Coordinates of k are in the reciprocal axes of the conventional cell.", "The remaining notes are on the crystal's structure and ground state.", "Nearly all the compounds of Po from which the hull is built are copies of like elements' compounds, so a missing competing phase is likelier than usual.", "Without spin–orbit coupling, the gap in r²SCAN+rVV10 of a compound of Pb, Bi or Po can be far wider than the real one, as it is in PbTe and Bi₂Te₃.", "With spin–orbit coupling a gap in r²SCAN+rVV10 is usually too narrow, so it needn't be nearer the real one than the gap without."], "values": {"r²SCAN_gap_without_the_coupling_eV": 2.41, "r²SCAN_gap_with_the_coupling_eV": 2.02, "valence_top_at": "Γ", "conduction_bottom_at": "zone-boundary point k = (0.5, 0.5, 0)", "valence_spin_splitting_meV": 0, "valence_spin_splitting_coefficient_α_eV_Å": 0, "conduction_spin_splitting_meV": 0, "conduction_spin_splitting_coefficient_α_eV_Å": 0}, "structure": {"cell": {"a": 10.047, "c": 6.383}, "sites": [["Sr", "2a", 0, 0, 0], ["Sr", "8h", 0.1876, 0.3937, 0], ["Po", "2b", 0, 0, 0.5], ["Se", "8h", 0.1035, 0.6988, 0]], "relaxed_in": "r²SCAN+rVV10", "starting_structure": "a guess, made by putting other elements into another crystal's structure, with its cell estimated from like compounds, by learned potentials and a fit to DFT's volumes"}, "ground_state": {"method": "r²SCAN+rVV10", "program": "dft", "energy_above_hull_meV_per_atom": 31, "magnetic_order": "none"}, "notes_on_the_results": {"notes": ["Without the coupling, the valence edge at Γ has three levels within 16 meV. With it, the second pair of levels there lies 2.9 meV lower than the first, and the third 1.04 eV lower. The closest fit to one threefold level has a split-off energy of 1.04 eV. That doesn't count as a value, since without the coupling another level lies 1.10 eV lower, and the coupling here may be strong enough to mingle the two.", "Without the coupling, the conduction edge isn't a threefold level that lies clear of the other bands, so it gets no split-off energy."]}, "run_times": {"this_property": ["r²SCAN single point, 2 runs (10 atoms): 9 s (32 k-points) and 16 s (160 k-points) on 4 vCPUs.", "r²SCAN single point with band energies, 2 runs (10 atoms, 32 k-points): 9 s (bands at 11 k-points) and 50 s (bands at 37 k-points) on 4 vCPUs.", "r²SCAN+SOC single point with band energies (10 atoms, 32 k-points, with a search for the band edges over many further k-points): 4.5 min on 16 vCPUs (Intel Xeon).", "Together these used 78 vCPU-minutes."]}}